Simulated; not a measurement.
{"formula": "AgInTeSe", "space_group": "Cc", "property": "Seebeck coefficient against doping and temperature", "of": {"carriers": "holes"}, "method": {"name": "Boltzmann equation at a constant relaxation time, on r²SCAN's bands with spin–orbit coupling and without rVV10", "program": "The DFT code and BoltzTraP2 26.3.1", "known_error": "In our tests on 18 doped crystals with gaps under 1 eV in r²SCAN, it missed 76 measured coefficients by 24 μV/K in the median, and nine in ten by under 100."}, "notes": ["BoltzTraP2 interpolated the bands from 281 k-points that symmetry leaves distinct, and misses further points near the edges by about 1 meV.", "The undoped values hang on the gap, and the coefficient above all on the assumption that electrons and holes have the same relaxation time. At 300 K they hold only for a perfect crystal, since a real one's defects can outnumber so few carriers.", "Each mass is that of one parabolic band with as many holes and the same conductivity or Seebeck coefficient. Those are of the holes alone, and count the undoped crystal's own among them.", "The values without an axis are for grains of all orientations side by side. In so low a symmetry the axes are the conductivity's principal ones, which are found anew at each doping and temperature.", "While one sign of carrier conducts, the coefficient depends on how the relaxation time changes with energy, and not on its length. The second set of values has scattering in proportion to the density of states, which in doped crystals missed measurements by more, nearly always falling short, and sometimes had the wrong sign.", "Doping only moves the Fermi level in the static crystal's bands, which is crude at 10²¹ per cm³. Phonon drag and polarons are left out, and whether the crystal can be so doped or so heated isn't calculated.", "The remaining notes are on the crystal's structure and ground state.", "r²SCAN+rVV10 puts Cu's and Ag's filled d levels too high, so such a compound's gap is typically 0.6 to 1.1 eV too narrow, and can close.", "With spin–orbit coupling a gap in r²SCAN+rVV10 is usually too narrow, so it needn't be nearer the real one than the gap without."], "caution": "Some of these results are doubtful; see the notes after them.", "values": {"net_doping_per_cm3": [1e+18, 1e+19, 1e+20, 1e+21], "seebeck_coefficient_microvolt_per_K": {"300 K": [404, 230, 115, 43], "600 K": [334, 367, 202, 84], "900 K": [-130, 317, 264, 118]}, "seebeck_coefficient_with_scattering_by_density_of_states_microvolt_per_K": {"300 K": [282, 110, 38, 6], "600 K": [-342, 172, 91, 16], "900 K": [-225, -261, 94, 33]}, "seebeck_coefficient_by_axis_microvolt_per_K": {"best conducting": {"300 K": [374, 200, 108, 45], "600 K": [356, 352, 198, 88], "900 K": [-104, 331, 263, 121]}, "second": {"300 K": [444, 262, 122, 38], "600 K": [329, 380, 204, 77], "900 K": [-138, 311, 262, 111]}, "third": {"300 K": [445, 262, 120, 44], "600 K": [303, 379, 206, 86], "900 K": [-152, 300, 268, 120]}}, "conductivity_over_relaxation_time_1e18_per_ohm_m_s": {"300 K": [0.058, 0.52, 3.9, 28], "600 K": [0.053, 0.4, 3.6, 27], "900 K": [0.34, 0.4, 3.1, 24]}, "conductivity_over_relaxation_time_by_axis_1e18_per_ohm_m_s": {"best conducting": {"300 K": [0.099, 0.82, 5.0, 36], "600 K": [0.07, 0.54, 4.5, 34], "900 K": [0.38, 0.5, 4.0, 31]}, "second": {"300 K": [0.041, 0.4, 3.7, 26], "600 K": [0.047, 0.35, 3.3, 24], "900 K": [0.32, 0.36, 2.9, 22]}, "third": {"300 K": [0.036, 0.35, 3.1, 23], "600 K": [0.043, 0.31, 2.8, 22], "900 K": [0.31, 0.33, 2.5, 20]}}, "undoped_seebeck_coefficient_microvolt_per_K": {"300 K": -478, "600 K": -261, "900 K": -180}, "undoped_seebeck_coefficient_with_scattering_by_density_of_states_microvolt_per_K": {"300 K": -644, "600 K": -314, "900 K": -202}, "undoped_seebeck_coefficient_by_axis_microvolt_per_K": {"best conducting": {"300 K": -381, "600 K": -236, "900 K": -163}, "second": {"300 K": -532, "600 K": -270, "900 K": -186}, "third": {"300 K": -553, "600 K": -282, "900 K": -194}}, "undoped_conductivity_over_relaxation_time_1e18_per_ohm_m_s": {"300 K": 0.00053, "600 K": 0.066, "900 K": 0.42}, "undoped_conductivity_over_relaxation_time_by_axis_1e18_per_ohm_m_s": {"best conducting": {"300 K": 0.00063, "600 K": 0.075, "900 K": 0.46}, "second": {"300 K": 0.00048, "600 K": 0.062, "900 K": 0.4}, "third": {"300 K": 0.00048, "600 K": 0.061, "900 K": 0.39}}, "undoped_carriers_of_each_sign_per_cm3": {"300 K": 1200000000000000.0, "600 K": 1.9e+17, "900 K": 1.5e+18}, "fermi_level_below_the_valence_band_top_eV": {"300 K": [-0.05, 0.02, 0.11, 0.32], "600 K": [-0.18, -0.07, 0.07, 0.3], "900 K": [-0.3, -0.18, 0.01, 0.27]}, "conductivity_mass_in_electron_masses": {"300 K": [0.48, 0.54, 0.72, 0.99], "600 K": [0.69, 0.71, 0.79, 1.1], "900 K": [0.85, 0.86, 0.9, 1.2]}, "seebeck_mass_in_electron_masses": {"300 K": [0.5, 0.57, 0.92, 1.4], "600 K": [0.86, 0.89, 1.1, 1.5], "900 K": [1.1, 1.1, 1.2, 1.5]}, "highest_power_factor_over_relaxation_time_1e10_W_per_m_K2_s": {"300 K": 5.9, "600 K": 19, "900 K": 34}, "doping_at_that_power_factor_per_cm3": {"300 K": 3e+20, "600 K": 6e+20, "900 K": 7e+20}, "seebeck_coefficient_at_that_power_factor_microvolt_per_K": {"300 K": 77, "600 K": 104, "900 K": 134}, "with_a_coefficient_of_at_least_100_microvolt_per_K": {"highest_power_factor_over_relaxation_time_1e10_W_per_m_K2_s": {"300 K": 5.6}, "doping_at_that_power_factor_per_cm3": {"300 K": 1e+20}, "seebeck_coefficient_at_that_power_factor_microvolt_per_K": {"300 K": 101}}, "gap_of_these_bands_eV": 0.38}, "structure": {"cell": {"a": 8.888, "b": 8.899, "c": 7.527, "beta": 125.23}, "sites": [["Ag", "4a", 0, 0.1396, 0], ["In", "4a", 0.0198, 0.383, 0.4984], ["Te", "4a", 0.135, 0.1214, 0.7482], ["Se", "4a", 0.1362, 0.3796, 0.2495]], "relaxed_in": "r²SCAN+rVV10", "starting_structure": "a calculated one from the Open Quantum Materials Database"}, "ground_state": {"method": "r²SCAN+rVV10", "program": "dft", "energy_above_hull_meV_per_atom": 7, "magnetic_order": "none"}, "notes_on_the_results": {"notes": ["The undoped crystal's own electrons and holes change the coefficient by 10 μV/K or more up to 10¹⁸ per cm³ at 600 K and up to 10¹⁹ at 900 K, and the second set's often at heavier doping and lower temperature too. Those values, of which some even have their sign reversed, hang on the gap, and on giving electrons and holes the same relaxation time. r²SCAN usually makes a gap too narrow. HSE06 gives these bands a gap of 0.81 eV.", "The bands have a gap of 0.38 eV, against a gap of 0.48 eV without spin–orbit coupling.", "Within 0.3 eV of their top, the valence bands have maxima at Γ (one valley) and at Γ (one valley, 0.12 eV lower).", "The highest power factor is sought among the dopings of 10¹⁷ to 10²¹ per cm³ that give the coefficient the carriers' own sign, and leave the Fermi level within 0.5 eV of the gap. At 300 K its coefficient is under 100 μV/K in size, so the carriers' own conduction of heat would leave a poor thermoelectric."]}, "run_times": {"this_property": ["r²SCAN single point, 2 runs (8 atoms): 12 s (36 k-points) and 30 s (180 k-points) on 4 vCPUs (AMD EPYC).", "r²SCAN single point with band energies (8 atoms, 100 k-points, bands at 146 k-points): 18 s on 16 vCPUs (AMD EPYC).", "r²SCAN single point with band energies (8 atoms, 100 k-points, bands at 5 k-points): 19 s on 4 vCPUs (AMD EPYC).", "r²SCAN+SOC single point with band energies, 4 runs (8 atoms, 75 k-points): from 21 s (bands at 25 k-points) to 58 s (bands at 121 k-points) on 16 vCPUs (AMD EPYC), summing to 2.6 min.", "BoltzTraP2, band interpolation and Boltzmann transport (8 atoms, 12 bands, 281 irreducible k-points): 27 s on 4 vCPUs (AMD EPYC).", "BoltzTraP2, band interpolation and search for valleys (8 atoms, 12 bands, 281 irreducible k-points): 19 s on 4 vCPUs (AMD EPYC).", "Together these used 54 vCPU-minutes."]}}